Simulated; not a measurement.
{"formula": "Pd8Sn2Se", "space_group": "C2/m", "property": "relaxed structure and formation energy", "method": {"name": "r²SCAN", "program": "dft", "known_error": "On alloys and other crystals with few anions or none in our tests, it missed measured formation enthalpies by 0.05 eV per atom and volumes by 1.5% on average. Its competing phases and elements may have used any of our builds. Put on one zero, their energies agreed within 0.13 meV per atom in nine of ten, but about one magnetic run in fifty ended in another state."}, "notes": ["The values with spin–orbit coupling rest on a further run, with no atom moved. All the others leave it out.", "The hull is built from a list of measured and predicted phases of these elements, in the same method. Most of those were relaxed by a learned potential and then loosely by DFT, which in a few left the potential's cell as it was.", "In our tests the cohesive energies of 22 transition metals missed by 0.4 eV per atom on average, and a compound carries its elements' errors in proportion.", "The states at the Fermi level are averaged over about 0.1 eV.", "A label such as Pd1 counts that element's sites, in the structure's order.", "The formation energy is relative to fcc Pd (ferromagnetic in r²SCAN, unlike the real metal; the moments lower that metal by about 10 meV per Pd atom), grey Sn and trigonal Se.", "Our list of phases has no other structure of this formula, so none was compared."], "structure": {"cell": {"a": 14.903, "b": 4.548, "c": 5.745, "beta": 111.01}, "sites": [["Pd", "4i", 0.1252, 0, 0.4091], ["Pd", "4i", 0.1494, 0, 0.9158], ["Pd", "4i", 0.3083, 0, 0.7755], ["Pd", "4i", 0.4936, 0, 0.241], ["Sn", "4i", 0.3208, 0, 0.3149], ["Se", "2a", 0, 0, 0]], "relaxed_in": "r²SCAN", "before_relaxation": {"source": "a calculated one from the Alexandria database", "space_group": "C2/m", "cell": {"a": 14.992, "b": 4.527, "c": 5.874, "beta": 110.7}, "sites": [["Pd", "4i", 0.1178, 0, 0.4134], ["Pd", "4i", 0.1511, 0, 0.9217], ["Pd", "4i", 0.3074, 0, 0.7643], ["Pd", "4i", 0.4906, 0, 0.2395], ["Sn", "4i", 0.3195, 0, 0.3138], ["Se", "2a", 0, 0, 0]]}}, "values": {"formation_energy_eV_per_atom": -0.379, "energy_above_hull_meV_per_atom": 62, "cohesive_energy_eV_per_atom": 4.18, "band_gap_eV": 0.0, "states_at_fermi_level_per_eV_per_atom": 0.39, "unenhanced_sommerfeld_coefficient_mJ_per_K2_per_mol_of_atoms": 0.92, "density_g_per_cm3": 10.67, "volume_Å3_per_atom": 16.52, "magnetic_order": "none", "formation_energy_with_spin_orbit_eV_per_atom": -0.373, "band_gap_with_spin_orbit_eV": 0.0, "states_at_fermi_level_with_spin_orbit_per_eV_per_atom": 0.39, "dimensions_of_bonding": 3, "is_polar": false, "nearest_neighbours_Å": {"Pd–Se": 2.42, "Pd–Sn": 2.72}, "neighbours": {"Pd1": "1 Se at 2.42 Å, 3 Sn (2 at 2.72 and 1 at 3.15 Å) and 7 Pd at 2.79 to 2.98 Å", "Pd2": "1 Se at 2.44 Å, 3 Sn at 2.75 Å and 7 Pd at 2.76 to 3.02 Å", "Pd3": "4 Sn (1 at 2.72, 2 at 2.90 and 1 at 3.04 Å) and 8 Pd at 2.76 to 3.08 Å", "Pd4": "2 Se at 2.68 Å, 2 Sn at 2.75 and 3.02 Å and 8 Pd at 2.84 to 3.08 Å", "Sn": "12 Pd at 2.72 to 3.15 Å [anticuboctahedron]", "Se": "8 Pd (2 at 2.42, 2 at 2.44 and 4 at 2.68 Å) [SePd₈ cube]"}, "lowest_mixture_of_other_formulas": [{"formula": "Pd3Sn", "space_group": "Pm-3m", "share_of_atoms": 0.57, "formation_energy_eV_per_atom": -0.5, "structure_is_from": "the Materials Project"}, {"formula": "Pd5Sn", "space_group": "Cmme", "share_of_atoms": 0.236, "formation_energy_eV_per_atom": -0.353, "structure_is_by_analogy": true}, {"formula": "Pd17Se15", "space_group": "Pm-3m", "share_of_atoms": 0.194, "formation_energy_eV_per_atom": -0.375, "structure_is_from": "the Materials Project"}], "energy_above_that_mixture_meV_per_atom": 62}, "notes_on_the_results": {"notes": ["DFT reaches this structure both by itself and after a learned potential has taken the relaxation's first steps. No distortion of lower symmetry was looked for, except any that an order of spins or orbitals brings, so the crystal may be unstable against one.", "No lower state came from starting with parallel spins."]}, "run_times": {"relaxation_and_ground_state": ["The learned potential PET-MAD, first guess at the structure, which DFT may not use (11 atoms): 13 s on 4 vCPUs (AMD EPYC).", "r²SCAN single point, 3 runs (11 atoms): from 16 s (48 k-points, spin-polarised) to 25 s (200 k-points, light settings) on 4 vCPUs (Intel Xeon), summing to 59 s.", "r²SCAN single point, 3 runs (11 atoms): from 11 s (540 k-points) to 22 s (200 k-points, spin-polarised, light settings) on 16 vCPUs (Intel Xeon), summing to 50 s.", "r²SCAN relaxation, 2 runs (11 atoms): 16 s (80 k-points, 5 steps) and 34 s (243 k-points, 7 steps) on 16 vCPUs (Intel Xeon).", "r²SCAN single point with band energies (11 atoms, 243 k-points, bands at 338 k-points): 25 s on 16 vCPUs (Intel Xeon).", "r²SCAN single point with density of states (11 atoms, 135 k-points, 1,080-point k-mesh for the density of states): 14 s on 16 vCPUs (Intel Xeon).", "r²SCAN+SOC single point with density of states (11 atoms, 135 k-points, 1,080-point k-mesh for the density of states): 1.8 min on 16 vCPUs (Intel Xeon).", "Together these used 70 vCPU-minutes."]}}